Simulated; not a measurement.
{"film": "amorphous In–Ga–Zn oxide (In:Ga:Zn = 3:1:1)", "defect": "one added H", "method": "Plane-wave PAW DFT in VASP 6.6.1, with the potentials In_d, Ga_d_GW, Zn, O and H, at 450 eV, in a periodic amorphous cell of about 72 metal atoms, made self-consistent at the one k-point (¼, ¼, ¼). Each run begins with a rough one in PBEsol, which in a charged cell gives a BRMIX warning, as it starts from neutral atoms. Every run is a single point at a structure that r²SCAN relaxed in our DFT code, in a cell that a learned potential had quenched. A defect's structure is a minimum from a search about one site. It needn't be the lowest there, nor its charge the stable one. The cell has one defect for about 100 O, and a uniform background cancels any charge. Its O are matched to the perfect film's by the least movement, which also names any vacant site, and a distance from the defect is from the nearest of that site and its H. r²SCAN and LAK are meta-GGAs, and HSE06 is a screened hybrid. A hyperfine coupling, as ESR or ENDOR sees it, is between the cell's one unpaired electron and a nucleus, with the atoms at rest, scalar relativity and no spin–orbit coupling. It has an isotropic (Fermi contact) part and a dipolar one, and its principal values include both. The core's polarisation is included for O, and left out for the metals. The nuclear g-factors are 5.586 for ¹H, −0.758 for ¹⁷O, 1.231 for ¹¹⁵In, 1.344 for ⁶⁹Ga and 0.350 for ⁶⁷Zn, from PySCF's table. An atom's spin is that within its own sphere, so the atoms' spins add up to less than one, and H's small sphere holds only about 37% of a neutral H atom's. The spread is the share of the atoms over which the spin lies, by the participation ratio of their spins' sizes. The pattern's standard deviation is that in field of all the ESR lines together, resolved splittings included, from the couplings of all the cell's In, Ga and H, taken as those isotopes, over all directions, at a g of 2 and in a much greater field. It isn't one line's width, and where one nucleus gives most of it, ESR may see separate lines. In, Ga and Zn count as bonded to O within 2.65, 2.35 and 2.5 Å, and to H within 2.45, 2.2 and 2.25, and H to O within 1.3.", "film's_making": "The film is modelled by 8 cubic, periodic and stoichiometric cells of 168 atoms, with no surface and no hydrogen of their own. A learned potential cooled each from a melt, at 10 K/ps from 1,900 to 700 K, at no pressure. r²SCAN relaxed the cells to zero pressure, though a cube keeps a shear stress of about 1 GPa, and aged them: it put a vacancy (neutral, and +2) or a proton at each O, or a hydride beside each metal atom, relaxed, undid that and relaxed again, and kept any form that was over 0.04 eV lower with no O–O or metal–metal bond. A wider search can still find lower ones. A sputtered or ALD film isn't made so, and its structure may differ.", "known_errors": "Such a form is almost never the stable one, and many sites have none. Of about 2,100, 99% lay over the mean of the two neighbouring charges in HSE06, and a neutral H atom by 1.7 to 3.2 eV. In eight small radicals in r²SCAN, each element's largest principal values were on average within 3% of those of PySCF with all electrons. In another, whose spin lies in a p orbital of O, r²SCAN's isotropic part there was 50% too large, and HSE06's 4%. At a Zn with spin in its d shell, the core's term that is left out can exceed the isotropic coupling. In six defects' cells in r²SCAN, four k-points moved the largest isotropic coupling by at most 3%, though in three the gap closed, so a larger cell, which wasn't tried, might not hold the electron so. LAK's and HSE06's values are at r²SCAN's structure, and would differ at their own. No second code has repeated a film.", "lab_check": "Against the largest principal values at ten nuclei, of interstitial Zn in ZnSe, H in CaF₂, muonium in MgO and the radicals ZnH, GaO and InO, HSE06's median miss was 5%, with eight within 30%, which passes our bars of 15% and three quarters. r²SCAN's was 5%, and LAK's 6%. But the only Ga and In among them, in GaO and InO, were 46 and 68% too small in HSE06, 30 and 44% in r²SCAN, and 10 and 12% in LAK. We found no measured coupling of a vacancy, or in a film.", "series": "Hyperfine couplings: added H atoms in amorphous In–Ga–Zn oxide (In:Ga:Zn = 3:1:1)", "cell": {"name": "cell 2, site 159", "atoms_with_no_defect": "In42 Ga14 Zn14 O98", "side_Å": 12.91, "film's_density_g/cm³": 6.27}, "charge": "0", "hydrogen_is": "H on metal", "about_this_form": ["This form is a minimum in r²SCAN, but not in HSE06. Relaxing it in HSE06 in our DFT code led to another structure, with a move of 1.5 Å and a formation energy about 2.4 eV lower, whose highest electron lies in the conduction band. All values here, HSE06's included, are at r²SCAN's structure."], "electrons": "one fewer than O²⁻, OH⁻, H⁻ and H₂ need, as with a neutral H atom or a hole on O", "spin's_spread": {"r²SCAN": 0.036, "LAK": 0.036, "HSE06": 0.032}, "atom_with_the_most_spin_in_its_sphere": {"r²SCAN": "H 168", "LAK": "H 168", "HSE06": "H 168"}, "nuclei,_which_are_any_H_and_the_atoms_with_the_most_spin_or_contact_density": [{"nucleus": "¹H of atom 168", "neighbours_(and_how_many_O_each_metal_has)": "Zn at 1.70 Å (4 O), Zn at 2.04 Å (4 O); nearest O at 2.28 and 2.31 Å", "spin_in_s,_p_and_d": {"r²SCAN": "0.240 0.001 0.000", "LAK": "0.243 0.001 0.000", "HSE06": "0.264 0.001 0.000"}, "isotropic_coupling_MHz": {"HSE06": 1004}, "principal_values_MHz": {"HSE06": [999, 1005, 1009]}}, {"nucleus": "¹⁷O of atom 141", "neighbours_(and_how_many_O_each_metal_has)": "Zn at 2.10 Å (4 O), In at 2.11 Å (6 O), In at 2.11 Å (5 O)", "from_the_defect_Å": 2.42, "in_the_perfect_film": "Zn at 1.99 Å (4 O), In at 2.07 Å (5 O), In at 2.09 Å (5 O)", "moved_from_there_Å": 0.29, "spin_in_s,_p_and_d": {"r²SCAN": "0.005 0.131 0.000", "LAK": "0.005 0.137 0.000", "HSE06": "0.005 0.132 0.000"}, "isotropic_coupling_MHz": {"HSE06": -30.4}, "principal_values_MHz": {"HSE06": [-5.3, -5.5, -80.4]}}, {"nucleus": "⁶⁷Zn of atom 65", "neighbours": "O at 1.97, 2.00, 2.10 and 2.18 Å; H at 1.70 Å; nearest metal In at 3.16 Å", "from_the_defect_Å": 1.7, "in_the_perfect_film": "O at 1.99, 2.00, 2.00 and 2.06 Å; nearest metal In at 3.12 Å", "moved_from_there_Å": 0.12, "spin_in_s,_p_and_d": {"r²SCAN": "0.005 0.021 0.062", "LAK": "0.004 0.020 0.066", "HSE06": "0.006 0.025 0.053"}, "isotropic_coupling_MHz": {"HSE06": 20.2}, "principal_values_MHz": {"HSE06": [5.9, 13.1, 41.5]}}, {"nucleus": "¹⁷O of atom 78", "neighbours_(and_how_many_O_each_metal_has)": "Zn at 1.96 Å (4 O), Zn at 2.06 Å (4 O), In at 2.10 Å (6 O), In at 2.21 Å (7 O); H at 2.28 Å", "from_the_defect_Å": 2.28, "in_the_perfect_film": "Zn at 1.96 Å (4 O), In at 2.05 Å (5 O), Zn at 2.05 Å (4 O), In at 2.23 Å (6 O)", "moved_from_there_Å": 0.11, "spin_in_s,_p_and_d": {"r²SCAN": "0.004 0.072 0.000", "LAK": "0.004 0.076 0.000", "HSE06": "0.004 0.069 0.000"}, "isotropic_coupling_MHz": {"HSE06": -27.9}, "principal_values_MHz": {"HSE06": [-14.2, -14.3, -55.2]}}, {"nucleus": "⁶⁷Zn of atom 68", "neighbours": "O at 1.88, 1.90, 2.06 and 2.09 Å; H at 2.04 Å; nearest metal Zn at 2.76 Å", "from_the_defect_Å": 2.04, "in_the_perfect_film": "O at 1.88, 1.90, 2.05 and 2.07 Å; nearest metal Zn at 2.76 Å", "moved_from_there_Å": 0.13, "spin_in_s,_p_and_d": {"r²SCAN": "-0.006 -0.003 0.018", "LAK": "-0.005 -0.004 0.018", "HSE06": "-0.006 -0.003 0.016"}, "isotropic_coupling_MHz": {"HSE06": -25.2}, "principal_values_MHz": {"HSE06": [-21.7, -25.0, -29.0]}}, {"nucleus": "¹¹⁵In of atom 22", "neighbours": "O at 2.10, 2.11, 2.19, 2.21, 2.22 and 2.33 Å; nearest metal In at 3.00 Å", "from_the_defect_Å": 3.0, "in_the_perfect_film": "O at 2.05, 2.07, 2.15, 2.16 and 2.20 Å; nearest metal In at 3.13 Å", "moved_from_there_Å": 0.19, "spin_in_s,_p_and_d": {"r²SCAN": "-0.002 -0.002 0.000", "LAK": "-0.002 -0.003 0.000", "HSE06": "-0.002 -0.002 0.000"}, "isotropic_coupling_MHz": {"HSE06": -52.6}, "principal_values_MHz": {"HSE06": [-51.7, -52.3, -53.6]}}, {"nucleus": "¹¹⁵In of atom 38", "from_the_defect_Å": 2.88, "in_the_perfect_film": "O at 2.09, 2.09, 2.14, 2.16 and 2.24 Å; nearest metal Ga at 3.00 Å", "moved_from_there_Å": 0.09, "spin_in_s,_p_and_d": {"r²SCAN": "-0.002 -0.002 0.000", "LAK": "-0.002 -0.003 0.000", "HSE06": "-0.002 -0.002 0.000"}, "isotropic_coupling_MHz": {"HSE06": -46.3}, "principal_values_MHz": {"HSE06": [-44.8, -45.8, -48.2]}}], "ESR_pattern's_standard_deviation_mT": {"whole": {"r²SCAN": 19.4, "LAK": 20.1, "HSE06": 20.1}, "without_the_nucleus_that_adds_most": {"r²SCAN": 10.0, "LAK": 11.2, "HSE06": 9.2}}, "run_times": ["r²SCAN single point with spin, and hyperfine couplings, in VASP (169 atoms): 2,296 s on 16 vCPUs (Intel Xeon).", "LAK single point with spin, and hyperfine couplings, in VASP (169 atoms): 2,306 s on 16 vCPUs (Intel Xeon).", "HSE06 single point with spin, and hyperfine couplings, in VASP (169 atoms): 4,004 s on 32 vCPUs (AMD EPYC)."]}